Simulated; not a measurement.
{"material": "amorphous Si₀.₈Hf₀.₂O₂ on 4H-SiC", "family": "amorphous insulators on GaN and silicon carbide", "design": {"channel": "4H-SiC", "host": "Si", "guest": "Hf", "share": 0.2, "nitrogen": 0}, "what": "one periodic stack of amorphous Si₀.₈Hf₀.₂O₂ and 4H-SiC(0001), with two interfaces", "formula": "Hf7C120H24O82Si148", "method": "Quenched from the melt with the learned potential PET-MAD, and partly relaxed in r²SCAN with the channel's inner planes held. The barriers use this stack's line-up, HSE06 edges for the channel, and dielectric-dependent PBE0 edges for the vibrating glass. The channel is two mirrored halves, whose backs are capped with hydrogen and face each other across a gap.", "check_against_measurements": {"summary": "Barriers for holes were compared with 18 photoemission values from three groups, mostly of simple oxides on GaN. A change of insulator within one group's values was 0.63 eV off, against 1.03 eV for predicting no change, but among the metal oxides alone it was hardly better than predicting no change. Barriers for electrons failed the same check (1.6 eV off, no better than no change), and oxynitrides, the interface's own dipole and the other properties are unchecked.", "properties": {"barrier for holes": {"bar": "missed, with an error in a change of 0.63 eV, where 0.5 was allowed and predicting no change gives 1.03", "least_change_taken_as_resolved": "0.65 eV"}}, "failed": {"barrier for electrons": "an error in a change of 1.63 eV, against a bar of 0.50 and 1.60 for predicting no change"}}, "known_limit": "Against 12 measured cases on GaN and SiC, ten of this method's conduction edges were within about 0.8 eV, as often high as low. MgO's was about 3 eV too low, and that of an oxide of Al and Ti 1.5 eV too high. So a change in the barrier for electrons between insulators was no better than predicting none.", "caveats": ["By our own rule, a cell is partly crystallised if its cations' strongest Bragg peak is over half a perfect crystal's. Glassy ones have 0.15 to 0.4 of it, and some lie between.", "The hybrid's gaps of these glasses can miss those of real films by about 2 eV either way. Silica's is 9.9 eV against a measured 8.9 (Afanas'ev and Stesmans, 2000), and MgO's barriers on GaN are 2.3 eV for holes and 0.1 for electrons, against a measured 1.2 and 2.8 (Supardan and colleagues, 2019)."], "against_photoemission": "This very pair wasn't compared. In the check's SiO₂ on 4H-SiC, the insulator's conduction edge over the channel's valence edge is 0.13 eV above one group's measured value, and the barrier for holes is 0.88 eV above one group's measured value. This design may miss by another amount.", "quench_ps": 13.8, "partly_crystallised": false, "strongest_bragg_peak_of_the_cations": 0.247, "barriers_ev": {"electrons": 1.213, "holes": 4.606}, "r2scan_gap_at_one_k_point_ev": 2.639, "largest_force_left_ev_angstrom": 0.067, "structure_from_learned_potential": {"lattice_angstrom": [[9.228, 5.328, 0.0], [-9.228, 5.328, 0.0], [0.0, 0.0, 44.82]], "sites_fractional": [["Si", 0.9946, 0.4989, 0.6116], ["Si", 0.1645, 0.835, 0.611], ["Si", 0.0029, 0.0022, 0.6117], ["Si", 0.1659, 0.3375, 0.611], ["Si", 0.3305, 0.6687, 0.609], ["Si", 0.3249, 0.1635, 0.6129], ["Si", 0.5021, 0.5095, 0.6144], ["Si", 0.6666, 0.8362, 0.6095], ["Si", 0.4963, 0.9987, 0.6111], ["Si", 0.6669, 0.3417, 0.612], ["Si", 0.837, 0.6636, 0.6129], ["Si", 0.8302, 0.1683, 0.6124], ["C", 0.1625, 0.6661, 0.5976], ["C", 0.3327, 0.0015, 0.5972], ["C", 0.165, 0.1706, 0.597], ["C", 0.3348, 0.5029, 0.5977], ["C", 0.4991, 0.8351, 0.5955], ["C", 0.4951, 0.3364, 0.6002], ["C", 0.6696, 0.6684, 0.5987], ["C", 0.8346, 0.0036, 0.5983], ["C", 0.6636, 0.1689, 0.5988], ["C", 0.8329, 0.5007, 0.5959], ["C", 0.9978, 0.8334, 0.5972], ["C", 0.9974, 0.3336, 0.5978], ["Si", 0.1653, 0.6666, 0.5553], ["Si", 0.3333, 0.0004, 0.5554], ["Si", 0.1665, 0.1673, 0.5554], ["Si", 0.3343, 0.5001, 0.5554], ["Si", 0.4997, 0.8338, 0.5544], ["Si", 0.4987, 0.3342, 0.5566], ["Si", 0.6673, 0.6662, 0.5559], ["Si", 0.834, 0.001, 0.5556], ["Si", 0.6661, 0.1672, 0.5559], ["Si", 0.8335, 0.5004, 0.5549], ["Si", 0.9992, 0.8329, 0.5555], ["Si", 0.999, 0.333, 0.5555], ["C", 0.1667, 0.5, 0.5413], ["C", 0.3333, 0.8333, 0.5413], ["C", 0.1667, 1.0, 0.5413], ["C", 0.3333, 0.3333, 0.5413], ["C", 0.5, 0.6667, 0.5413], ["C", 0.5, 0.1667, 0.5413], ["C", 0.6667, 0.5, 0.5413], ["C", 0.8333, 0.8333, 0.5413], ["C", 0.6667, 1.0, 0.5413], ["C", 0.8333, 0.3333, 0.5413], ["C", 0.0, 0.6667, 0.5413], ["C", 0.0, 0.1667, 0.5413], ["Si", 0.1667, 0.5, 0.4991], ["Si", 0.3333, 0.8333, 0.4991], ["Si", 0.1667, 1.0, 0.4991], ["Si", 0.3333, 0.3333, 0.4991], ["Si", 0.5, 0.6667, 0.4991], ["Si", 0.5, 0.1667, 0.4991], ["Si", 0.6667, 0.5, 0.4991], ["Si", 0.8333, 0.8333, 0.4991], ["Si", 0.6667, 1.0, 0.4991], ["Si", 0.8333, 0.3333, 0.4991], ["Si", 0.0, 0.6667, 0.4991], ["Si", 0.0, 0.1667, 0.4991], ["C", 0.1667, 0.6667, 0.485], ["C", 0.3333, 0.0, 0.485], ["C", 0.1667, 0.1667, 0.485], ["C", 0.3333, 0.5, 0.485], ["C", 0.5, 0.8333, 0.485], ["C", 0.5, 0.3333, 0.485], ["C", 0.6667, 0.6667, 0.485], ["C", 0.8333, 0.0, 0.485], ["C", 0.6667, 0.1667, 0.485], ["C", 0.8333, 0.5, 0.485], ["C", 0.0, 0.8333, 0.485], ["C", 0.0, 0.3333, 0.485], ["Si", 0.1667, 0.6667, 0.4429], ["Si", 0.3333, 0.0, 0.4429], ["Si", 0.1667, 0.1667, 0.4429], ["Si", 0.3333, 0.5, 0.4429], ["Si", 0.5, 0.8333, 0.4429], ["Si", 0.5, 0.3333, 0.4429], ["Si", 0.6667, 0.6667, 0.4429], ["Si", 0.8333, 0.0, 0.4429], ["Si", 0.6667, 0.1667, 0.4429], ["Si", 0.8333, 0.5, 0.4429], ["Si", 0.0, 0.8333, 0.4429], ["Si", 0.0, 0.3333, 0.4429], ["C", 1.0, 0.5, 0.429], ["C", 0.1667, 0.8333, 0.429], ["C", 0.0, 0.0, 0.429], ["C", 0.1667, 0.3333, 0.429], ["C", 0.3333, 0.6667, 0.429], ["C", 0.3333, 0.1667, 0.429], ["C", 0.5, 0.5, 0.429], ["C", 0.6667, 0.8333, 0.429], ["C", 0.5, 1.0, 0.429], ["C", 0.6667, 0.3333, 0.429], ["C", 0.8333, 0.6667, 0.429], ["C", 0.8333, 0.1667, 0.429], ["Si", 1.0, 0.5, 0.3867], ["Si", 0.1667, 0.8333, 0.3867], ["Si", 0.0, 0.0, 0.3867], ["Si", 0.1667, 0.3333, 0.3867], ["Si", 0.3333, 0.6667, 0.3867], ["Si", 0.3333, 0.1667, 0.3867], ["Si", 0.5, 0.5, 0.3867], ["Si", 0.6667, 0.8333, 0.3867], ["Si", 0.5, 1.0, 0.3867], ["Si", 0.6667, 0.3333, 0.3867], ["Si", 0.8333, 0.6667, 0.3867], ["Si", 0.8333, 0.1667, 0.3867], ["C", 0.1667, 0.6667, 0.3727], ["C", 0.3333, 0.0, 0.3727], ["C", 0.1667, 0.1667, 0.3727], ["C", 0.3333, 0.5, 0.3727], ["C", 0.5, 0.8333, 0.3727], ["C", 0.5, 0.3333, 0.3727], ["C", 0.6667, 0.6667, 0.3727], ["C", 0.8333, 0.0, 0.3727], ["C", 0.6667, 0.1667, 0.3727], ["C", 0.8333, 0.5, 0.3727], ["C", 0.0, 0.8333, 0.3727], ["C", 0.0, 0.3333, 0.3727], ["H", 0.1667, 0.6667, 0.3488], ["H", 0.3333, 0.0, 0.3488], ["H", 0.1667, 0.1667, 0.3488], ["H", 0.3333, 0.5, 0.3488], ["H", 0.5, 0.8333, 0.3488], ["H", 0.5, 0.3333, 0.3488], ["H", 0.6667, 0.6667, 0.3488], ["H", 0.8333, 0.0, 0.3488], ["H", 0.6667, 0.1667, 0.3488], ["H", 0.8333, 0.5, 0.3488], ["H", 0.0, 0.8333, 0.3488], ["H", 0.0, 0.3333, 0.3488], ["Si", 0.002, 0.5081, 0.0013], ["Si", 0.1716, 0.8336, 0.9992], ["Si", 0.0067, 0.0062, 0.9986], ["Si", 0.1691, 0.3358, 0.0002], ["Si", 0.332, 0.6695, 0.9991], ["Si", 0.3348, 0.1677, 0.9993], ["Si", 0.5012, 0.5015, 0.0019], ["Si", 0.6674, 0.8325, 0.9996], ["Si", 0.5032, 0.0144, 0.0007], ["Si", 0.6791, 0.3395, 0.9985], ["Si", 0.832, 0.6688, 0.0014], ["Si", 0.833, 0.1635, 0.999], ["C", 0.1692, 0.6694, 0.0151], ["C", 0.3316, 0.0021, 0.0146], ["C", 0.17, 0.17, 0.0146], ["C", 0.3339, 0.5032, 0.0138], ["C", 0.5018, 0.8395, 0.012], ["C", 0.5048, 0.3329, 0.0124], ["C", 0.6664, 0.6687, 0.016], ["C", 0.8364, 0.9994, 0.013], ["C", 0.6747, 0.173, 0.0146], ["C", 0.8351, 0.5047, 0.0153], ["C", 0.0035, 0.8367, 0.0122], ["C", 0.0003, 0.3351, 0.0125], ["Si", 0.1673, 0.6674, 0.0565], ["Si", 0.3325, 0.0003, 0.0562], ["Si", 0.1672, 0.1669, 0.0562], ["Si", 0.333, 0.5007, 0.0561], ["Si", 0.5003, 0.8345, 0.0553], ["Si", 0.5011, 0.3326, 0.0556], ["Si", 0.6667, 0.6672, 0.057], ["Si", 0.8339, 0.9997, 0.0557], ["Si", 0.6685, 0.1682, 0.0562], ["Si", 0.8331, 0.5005, 0.0567], ["Si", 0.001, 0.8343, 0.0555], ["Si", 0.9997, 0.3333, 0.0556], ["C", 0.1667, 0.5, 0.0701], ["C", 0.3333, 0.8333, 0.0701], ["C", 0.1667, 1.0, 0.0701], ["C", 0.3333, 0.3333, 0.0701], ["C", 0.5, 0.6667, 0.0701], ["C", 0.5, 0.1667, 0.0701], ["C", 0.6667, 0.5, 0.0701], ["C", 0.8333, 0.8333, 0.0701], ["C", 0.6667, 1.0, 0.0701], ["C", 0.8333, 0.3333, 0.0701], ["C", 0.0, 0.6667, 0.0701], ["C", 0.0, 0.1667, 0.0701], ["Si", 0.1667, 0.5, 0.1124], ["Si", 0.3333, 0.8333, 0.1124], ["Si", 0.1667, 1.0, 0.1124], ["Si", 0.3333, 0.3333, 0.1124], ["Si", 0.5, 0.6667, 0.1124], ["Si", 0.5, 0.1667, 0.1124], ["Si", 0.6667, 0.5, 0.1124], ["Si", 0.8333, 0.8333, 0.1124], ["Si", 0.6667, 1.0, 0.1124], ["Si", 0.8333, 0.3333, 0.1124], ["Si", 0.0, 0.6667, 0.1124], ["Si", 0.0, 0.1667, 0.1124], ["C", 0.1667, 0.6667, 0.1264], ["C", 0.3333, 0.0, 0.1264], ["C", 0.1667, 0.1667, 0.1264], ["C", 0.3333, 0.5, 0.1264], ["C", 0.5, 0.8333, 0.1264], ["C", 0.5, 0.3333, 0.1264], ["C", 0.6667, 0.6667, 0.1264], ["C", 0.8333, 0.0, 0.1264], ["C", 0.6667, 0.1667, 0.1264], ["C", 0.8333, 0.5, 0.1264], ["C", 0.0, 0.8333, 0.1264], ["C", 0.0, 0.3333, 0.1264], ["Si", 0.1667, 0.6667, 0.1685], ["Si", 0.3333, 0.0, 0.1685], ["Si", 0.1667, 0.1667, 0.1685], ["Si", 0.3333, 0.5, 0.1685], ["Si", 0.5, 0.8333, 0.1685], ["Si", 0.5, 0.3333, 0.1685], ["Si", 0.6667, 0.6667, 0.1685], ["Si", 0.8333, 0.0, 0.1685], ["Si", 0.6667, 0.1667, 0.1685], ["Si", 0.8333, 0.5, 0.1685], ["Si", 0.0, 0.8333, 0.1685], ["Si", 0.0, 0.3333, 0.1685], ["C", 1.0, 0.5, 0.1825], ["C", 0.1667, 0.8333, 0.1825], ["C", 0.0, 0.0, 0.1825], ["C", 0.1667, 0.3333, 0.1825], ["C", 0.3333, 0.6667, 0.1825], ["C", 0.3333, 0.1667, 0.1825], ["C", 0.5, 0.5, 0.1825], ["C", 0.6667, 0.8333, 0.1825], ["C", 0.5, 1.0, 0.1825], ["C", 0.6667, 0.3333, 0.1825], ["C", 0.8333, 0.6667, 0.1825], ["C", 0.8333, 0.1667, 0.1825], ["Si", 1.0, 0.5, 0.2247], ["Si", 0.1667, 0.8333, 0.2247], ["Si", 0.0, 0.0, 0.2247], ["Si", 0.1667, 0.3333, 0.2247], ["Si", 0.3333, 0.6667, 0.2247], ["Si", 0.3333, 0.1667, 0.2247], ["Si", 0.5, 0.5, 0.2247], ["Si", 0.6667, 0.8333, 0.2247], ["Si", 0.5, 1.0, 0.2247], ["Si", 0.6667, 0.3333, 0.2247], ["Si", 0.8333, 0.6667, 0.2247], ["Si", 0.8333, 0.1667, 0.2247], ["C", 0.1667, 0.6667, 0.2388], ["C", 0.3333, 0.0, 0.2388], ["C", 0.1667, 0.1667, 0.2388], ["C", 0.3333, 0.5, 0.2388], ["C", 0.5, 0.8333, 0.2388], ["C", 0.5, 0.3333, 0.2388], ["C", 0.6667, 0.6667, 0.2388], ["C", 0.8333, 0.0, 0.2388], ["C", 0.6667, 0.1667, 0.2388], ["C", 0.8333, 0.5, 0.2388], ["C", 0.0, 0.8333, 0.2388], ["C", 0.0, 0.3333, 0.2388], ["H", 0.1667, 0.6667, 0.2627], ["H", 0.3333, 0.0, 0.2627], ["H", 0.1667, 0.1667, 0.2627], ["H", 0.3333, 0.5, 0.2627], ["H", 0.5, 0.8333, 0.2627], ["H", 0.5, 0.3333, 0.2627], ["H", 0.6667, 0.6667, 0.2627], ["H", 0.8333, 0.0, 0.2627], ["H", 0.6667, 0.1667, 0.2627], ["H", 0.8333, 0.5, 0.2627], ["H", 0.0, 0.8333, 0.2627], ["H", 0.0, 0.3333, 0.2627], ["O", 0.3263, 0.0364, 0.8928], ["Si", 0.3557, 0.0966, 0.7207], ["Si", 0.6679, 0.4877, 0.7804], ["O", 0.2604, 0.1795, 0.8571], ["Si", 0.1513, 0.9747, 0.6655], ["O", 0.2736, 0.0077, 0.693], ["O", 0.516, 0.6782, 0.7842], ["O", 0.3125, 0.6665, 0.963], ["O", 0.9365, 0.4248, 0.8614], ["O", 0.8305, 0.6207, 0.7846], ["O", 0.1713, 0.3628, 0.6472], ["Si", 0.7998, 0.2043, 0.6826], ["O", 0.8727, 0.5553, 0.9137], ["O", 0.9775, 0.0869, 0.8513], ["Si", 0.1884, 0.1836, 0.7649], ["Hf", 0.0267, 0.6184, 0.8811], ["Si", 0.8174, 0.1693, 0.9276], ["O", 0.4572, 0.2688, 0.7175], ["O", 0.5825, 0.8905, 0.7482], ["Si", 0.9571, 0.7513, 0.7657], ["O", 0.8459, 0.2611, 0.8024], ["O", 0.8919, 0.1, 0.9061], ["O", 0.1434, 0.5471, 0.7109], ["O", 0.3159, 0.1715, 0.9618], ["O", 0.4929, 0.7467, 0.6901], ["Si", 0.5527, 0.6328, 0.6832], ["O", 0.92, 0.5897, 0.6995], ["O", 0.5067, 0.0747, 0.9679], ["O", 0.6408, 0.6181, 0.9174], ["O", 0.9583, 0.2515, 0.7004], ["O", 0.5717, 0.3252, 0.9104], ["O", 0.7144, 0.6995, 0.6956], ["O", 0.3429, 0.6851, 0.6455], ["Si", 0.0173, 0.5715, 0.7249], ["O", 0.0339, 0.0355, 0.9617], ["O", 0.0223, 0.002, 0.6475], ["O", 0.6624, 0.1111, 0.913], ["O", 0.4279, 0.4282, 0.8854], ["O", 0.0208, 0.8727, 0.6912], ["O", 0.4915, 0.9696, 0.6482], ["Si", 0.6586, 0.6547, 0.9519], ["O", 0.525, 0.1727, 0.8508], ["Si", 0.4509, 0.4024, 0.7324], ["Si", 0.4922, 0.8238, 0.6587], ["Si", 0.176, 0.1827, 0.9486], ["O", 0.0593, 0.8667, 0.7918], ["O", 0.7084, 0.7361, 0.827], ["O", 0.4473, 0.0257, 0.735], ["Si", 0.5909, 0.4722, 0.8973], ["O", 0.8197, 0.1365, 0.963], ["O", 0.8062, 0.6623, 0.9651], ["O", 0.1934, 0.2122, 0.9129], ["Si", 0.2647, 0.7596, 0.9407], ["O", 0.6648, 0.0615, 0.6984], ["O", 0.9566, 0.7895, 0.8555], ["Si", 0.8682, 0.4543, 0.941], ["O", 0.17, 0.2255, 0.7026], ["O", 0.7619, 0.1055, 0.8547], ["O", 0.2465, 0.0714, 0.751], ["O", 0.7202, 0.3624, 0.9623], ["Si", 0.5472, 0.6202, 0.815], ["O", 0.3419, 0.7915, 0.781], ["Hf", 0.2886, 0.9393, 0.7841], ["Si", 0.358, 0.0929, 0.8599], ["O", 0.1733, 0.3206, 0.9637], ["O", 0.9091, 0.3424, 0.9248], ["O", 0.7004, 0.5609, 0.8686], ["O", 0.5573, 0.4768, 0.8062], ["O", 0.1626, 0.8462, 0.6469], ["O", 0.6891, 0.3482, 0.7825], ["O", 0.4263, 0.4964, 0.7058], ["Si", 0.8419, 0.4933, 0.667], ["O", 0.6858, 0.3755, 0.6472], ["O", 0.6042, 0.5008, 0.7485], ["O", 0.5097, 0.5417, 0.6517], ["O", 0.2588, 0.9705, 0.8331], ["O", 0.8703, 0.9842, 0.7068], ["O", 0.0701, 0.7148, 0.748], ["Si", 0.7801, 0.7294, 0.8588], ["O", 0.3182, 0.3448, 0.7563], ["O", 0.1826, 0.3816, 0.8673], ["O", 0.9974, 0.5325, 0.9657], ["O", 0.8227, 0.1662, 0.6491], ["Hf", 0.4849, 0.1034, 0.9251], ["O", 0.6438, 0.8371, 0.6458], ["Si", 0.5086, 0.8248, 0.7804], ["O", 0.5938, 0.9331, 0.8079], ["Hf", 0.6312, 0.1244, 0.821], ["O", 0.4021, 0.887, 0.9253], ["O", 0.1886, 0.8286, 0.9631], ["O", 0.666, 0.8046, 0.9631], ["Hf", 0.9773, 0.2952, 0.8397], ["O", 0.1531, 0.6599, 0.9148], ["Si", 0.2659, 0.3002, 0.8824], ["Si", 0.8724, 0.831, 0.7067], ["O", 0.2908, 0.1329, 0.6481], ["O", 0.9352, 0.4423, 0.7506], ["O", 0.731, 0.1689, 0.7509], ["Si", 0.8331, 0.0247, 0.874], ["O", 0.7874, 0.3424, 0.6897], ["O", 0.163, 0.1485, 0.7997], ["O", 0.2101, 0.6504, 0.8568], ["O", 0.1455, 0.4424, 0.8166], ["Hf", 0.0806, 0.9916, 0.8305], ["Si", 0.251, 0.5367, 0.8441], ["Si", 0.0045, 0.1386, 0.7151], ["O", 0.7632, 0.8524, 0.8776], ["Hf", 0.1932, 0.4159, 0.6884], ["O", 0.8449, 0.6398, 0.6488], ["Si", 0.606, 0.0357, 0.7322], ["Si", 0.8132, 0.3152, 0.7697], ["O", 0.4721, 0.0945, 0.7936], ["O", 0.0334, 0.1487, 0.7512], ["O", 0.4205, 0.5919, 0.8382], ["O", 0.9781, 0.4907, 0.6481], ["O", 0.5141, 0.5166, 0.9658], ["O", 0.8822, 0.8069, 0.7427]]}, "structure_after_r2scan": {"lattice_angstrom": [[9.228, 5.328, 0.0], [-9.228, 5.328, 0.0], [0.0, 0.0, 44.82]], "sites_fractional": [["Si", 0.9946, 0.4966, 0.6112], ["Si", 0.1636, 0.8319, 0.6107], ["Si", 0.0017, 0.9989, 0.6117], ["Si", 0.1649, 0.3341, 0.6106], ["Si", 0.3293, 0.6658, 0.6088], ["Si", 0.3244, 0.16, 0.6129], ["Si", 0.5006, 0.5055, 0.6139], ["Si", 0.6658, 0.833, 0.6095], ["Si", 0.4957, 0.9957, 0.6112], ["Si", 0.6661, 0.3385, 0.6119], ["Si", 0.836, 0.6609, 0.6127], ["Si", 0.8297, 0.1654, 0.6121], ["C", 0.162, 0.6638, 0.5974], ["C", 0.3324, 0.9987, 0.5973], ["C", 0.1645, 0.1677, 0.5972], ["C", 0.3337, 0.5002, 0.5977], ["C", 0.4985, 0.8324, 0.5956], ["C", 0.4944, 0.3331, 0.6003], ["C", 0.6686, 0.6658, 0.5987], ["C", 0.8337, 0.0006, 0.5984], ["C", 0.663, 0.1664, 0.5989], ["C", 0.8321, 0.4979, 0.5959], ["C", 0.9969, 0.8308, 0.5971], ["C", 0.9968, 0.3311, 0.5978], ["Si", 0.1652, 0.6661, 0.5551], ["Si", 0.3334, 0.0001, 0.5554], ["Si", 0.1664, 0.1669, 0.5554], ["Si", 0.3341, 0.4997, 0.5553], ["Si", 0.4996, 0.8334, 0.5544], ["Si", 0.4985, 0.3334, 0.5565], ["Si", 0.6673, 0.6659, 0.5558], ["Si", 0.834, 0.0004, 0.5556], ["Si", 0.6659, 0.1668, 0.5559], ["Si", 0.8334, 0.4999, 0.5549], ["Si", 0.9989, 0.8324, 0.5554], ["Si", 0.9989, 0.3325, 0.5554], ["C", 0.1667, 0.5, 0.5413], ["C", 0.3333, 0.8333, 0.5413], ["C", 0.1667, 1.0, 0.5413], ["C", 0.3333, 0.3333, 0.5413], ["C", 0.5, 0.6667, 0.5413], ["C", 0.5, 0.1667, 0.5413], ["C", 0.6667, 0.5, 0.5413], ["C", 0.8333, 0.8333, 0.5413], ["C", 0.6667, 1.0, 0.5413], ["C", 0.8333, 0.3333, 0.5413], ["C", 0.0, 0.6667, 0.5413], ["C", 0.0, 0.1667, 0.5413], ["Si", 0.1667, 0.5, 0.4991], ["Si", 0.3333, 0.8333, 0.4991], ["Si", 0.1667, 1.0, 0.4991], ["Si", 0.3333, 0.3333, 0.4991], ["Si", 0.5, 0.6667, 0.4991], ["Si", 0.5, 0.1667, 0.4991], ["Si", 0.6667, 0.5, 0.4991], ["Si", 0.8333, 0.8333, 0.4991], ["Si", 0.6667, 1.0, 0.4991], ["Si", 0.8333, 0.3333, 0.4991], ["Si", 0.0, 0.6667, 0.4991], ["Si", 0.0, 0.1667, 0.4991], ["C", 0.1667, 0.6667, 0.485], ["C", 0.3333, 0.0, 0.485], ["C", 0.1667, 0.1667, 0.485], ["C", 0.3333, 0.5, 0.485], ["C", 0.5, 0.8333, 0.485], ["C", 0.5, 0.3333, 0.485], ["C", 0.6667, 0.6667, 0.485], ["C", 0.8333, 0.0, 0.485], ["C", 0.6667, 0.1667, 0.485], ["C", 0.8333, 0.5, 0.485], ["C", 0.0, 0.8333, 0.485], ["C", 0.0, 0.3333, 0.485], ["Si", 0.1667, 0.6667, 0.4429], ["Si", 0.3333, 0.0, 0.4429], ["Si", 0.1667, 0.1667, 0.4429], ["Si", 0.3333, 0.5, 0.4429], ["Si", 0.5, 0.8333, 0.4429], ["Si", 0.5, 0.3333, 0.4429], ["Si", 0.6667, 0.6667, 0.4429], ["Si", 0.8333, 0.0, 0.4429], ["Si", 0.6667, 0.1667, 0.4429], ["Si", 0.8333, 0.5, 0.4429], ["Si", 0.0, 0.8333, 0.4429], ["Si", 0.0, 0.3333, 0.4429], ["C", 1.0, 0.5, 0.429], ["C", 0.1667, 0.8333, 0.429], ["C", 0.0, 0.0, 0.429], ["C", 0.1667, 0.3333, 0.429], ["C", 0.3333, 0.6667, 0.429], ["C", 0.3333, 0.1667, 0.429], ["C", 0.5, 0.5, 0.429], ["C", 0.6667, 0.8333, 0.429], ["C", 0.5, 1.0, 0.429], ["C", 0.6667, 0.3333, 0.429], ["C", 0.8333, 0.6667, 0.429], ["C", 0.8333, 0.1667, 0.429], ["Si", 1.0, 0.5, 0.3867], ["Si", 0.1667, 0.8333, 0.3867], ["Si", 0.0, 0.0, 0.3867], ["Si", 0.1667, 0.3333, 0.3867], ["Si", 0.3333, 0.6667, 0.3867], ["Si", 0.3333, 0.1667, 0.3867], ["Si", 0.5, 0.5, 0.3867], ["Si", 0.6667, 0.8333, 0.3867], ["Si", 0.5, 1.0, 0.3867], ["Si", 0.6667, 0.3333, 0.3867], ["Si", 0.8333, 0.6667, 0.3867], ["Si", 0.8333, 0.1667, 0.3867], ["C", 0.1667, 0.6667, 0.3727], ["C", 0.3333, 0.0, 0.3727], ["C", 0.1667, 0.1667, 0.3727], ["C", 0.3333, 0.5, 0.3727], ["C", 0.5, 0.8333, 0.3727], ["C", 0.5, 0.3333, 0.3727], ["C", 0.6667, 0.6667, 0.3727], ["C", 0.8333, 0.0, 0.3727], ["C", 0.6667, 0.1667, 0.3727], ["C", 0.8333, 0.5, 0.3727], ["C", 0.0, 0.8333, 0.3727], ["C", 0.0, 0.3333, 0.3727], ["H", 0.1667, 0.6667, 0.3488], ["H", 0.3333, 0.0, 0.3488], ["H", 0.1667, 0.1667, 0.3488], ["H", 0.3333, 0.5, 0.3488], ["H", 0.5, 0.8333, 0.3488], ["H", 0.5, 0.3333, 0.3488], ["H", 0.6667, 0.6667, 0.3488], ["H", 0.8333, 0.0, 0.3488], ["H", 0.6667, 0.1667, 0.3488], ["H", 0.8333, 0.5, 0.3488], ["H", 0.0, 0.8333, 0.3488], ["H", 0.0, 0.3333, 0.3488], ["Si", 0.0013, 0.5053, 0.0012], ["Si", 0.1714, 0.8315, 0.9992], ["Si", 0.0057, 0.0034, 0.9988], ["Si", 0.1685, 0.3336, 0.0002], ["Si", 0.3313, 0.6667, 0.9993], ["Si", 0.3344, 0.1659, 0.9997], ["Si", 0.5005, 0.4992, 0.0019], ["Si", 0.6665, 0.83, 0.9994], ["Si", 0.5025, 0.0106, 0.0008], ["Si", 0.6782, 0.3373, 0.9988], ["Si", 0.8318, 0.6666, 0.0013], ["Si", 0.832, 0.1609, 0.9991], ["C", 0.1684, 0.6671, 0.015], ["C", 0.3314, 0.0001, 0.0144], ["C", 0.1694, 0.1681, 0.0146], ["C", 0.3334, 0.5009, 0.0137], ["C", 0.5013, 0.8369, 0.012], ["C", 0.5043, 0.3315, 0.0124], ["C", 0.6662, 0.6667, 0.0158], ["C", 0.8355, 0.9971, 0.0129], ["C", 0.6735, 0.1705, 0.0145], ["C", 0.835, 0.503, 0.0152], ["C", 0.0032, 0.8345, 0.012], ["C", 0.9997, 0.333, 0.0123], ["Si", 0.167, 0.667, 0.0564], ["Si", 0.3323, 0.9999, 0.0562], ["Si", 0.1671, 0.1665, 0.0563], ["Si", 0.3329, 0.5003, 0.0561], ["Si", 0.5002, 0.834, 0.0554], ["Si", 0.5011, 0.3323, 0.0557], ["Si", 0.6666, 0.6669, 0.0569], ["Si", 0.8337, 0.9991, 0.0556], ["Si", 0.6684, 0.1679, 0.0562], ["Si", 0.8331, 0.5002, 0.0566], ["Si", 0.0009, 0.8338, 0.0555], ["Si", 0.9995, 0.3329, 0.0555], ["C", 0.1667, 0.5, 0.0701], ["C", 0.3333, 0.8333, 0.0701], ["C", 0.1667, 1.0, 0.0701], ["C", 0.3333, 0.3333, 0.0701], ["C", 0.5, 0.6667, 0.0701], ["C", 0.5, 0.1667, 0.0701], ["C", 0.6667, 0.5, 0.0701], ["C", 0.8333, 0.8333, 0.0701], ["C", 0.6667, 1.0, 0.0701], ["C", 0.8333, 0.3333, 0.0701], ["C", 0.0, 0.6667, 0.0701], ["C", 0.0, 0.1667, 0.0701], ["Si", 0.1667, 0.5, 0.1124], ["Si", 0.3333, 0.8333, 0.1124], ["Si", 0.1667, 1.0, 0.1124], ["Si", 0.3333, 0.3333, 0.1124], ["Si", 0.5, 0.6667, 0.1124], ["Si", 0.5, 0.1667, 0.1124], ["Si", 0.6667, 0.5, 0.1124], ["Si", 0.8333, 0.8333, 0.1124], ["Si", 0.6667, 1.0, 0.1124], ["Si", 0.8333, 0.3333, 0.1124], ["Si", 0.0, 0.6667, 0.1124], ["Si", 0.0, 0.1667, 0.1124], ["C", 0.1667, 0.6667, 0.1264], ["C", 0.3333, 0.0, 0.1264], ["C", 0.1667, 0.1667, 0.1264], ["C", 0.3333, 0.5, 0.1264], ["C", 0.5, 0.8333, 0.1264], ["C", 0.5, 0.3333, 0.1264], ["C", 0.6667, 0.6667, 0.1264], ["C", 0.8333, 0.0, 0.1264], ["C", 0.6667, 0.1667, 0.1264], ["C", 0.8333, 0.5, 0.1264], ["C", 0.0, 0.8333, 0.1264], ["C", 0.0, 0.3333, 0.1264], ["Si", 0.1667, 0.6667, 0.1685], ["Si", 0.3333, 0.0, 0.1685], ["Si", 0.1667, 0.1667, 0.1685], ["Si", 0.3333, 0.5, 0.1685], ["Si", 0.5, 0.8333, 0.1685], ["Si", 0.5, 0.3333, 0.1685], ["Si", 0.6667, 0.6667, 0.1685], ["Si", 0.8333, 0.0, 0.1685], ["Si", 0.6667, 0.1667, 0.1685], ["Si", 0.8333, 0.5, 0.1685], ["Si", 0.0, 0.8333, 0.1685], ["Si", 0.0, 0.3333, 0.1685], ["C", 1.0, 0.5, 0.1825], ["C", 0.1667, 0.8333, 0.1825], ["C", 0.0, 0.0, 0.1825], ["C", 0.1667, 0.3333, 0.1825], ["C", 0.3333, 0.6667, 0.1825], ["C", 0.3333, 0.1667, 0.1825], ["C", 0.5, 0.5, 0.1825], ["C", 0.6667, 0.8333, 0.1825], ["C", 0.5, 1.0, 0.1825], ["C", 0.6667, 0.3333, 0.1825], ["C", 0.8333, 0.6667, 0.1825], ["C", 0.8333, 0.1667, 0.1825], ["Si", 1.0, 0.5, 0.2247], ["Si", 0.1667, 0.8333, 0.2247], ["Si", 0.0, 0.0, 0.2247], ["Si", 0.1667, 0.3333, 0.2247], ["Si", 0.3333, 0.6667, 0.2247], ["Si", 0.3333, 0.1667, 0.2247], ["Si", 0.5, 0.5, 0.2247], ["Si", 0.6667, 0.8333, 0.2247], ["Si", 0.5, 1.0, 0.2247], ["Si", 0.6667, 0.3333, 0.2247], ["Si", 0.8333, 0.6667, 0.2247], ["Si", 0.8333, 0.1667, 0.2247], ["C", 0.1667, 0.6667, 0.2388], ["C", 0.3333, 0.0, 0.2388], ["C", 0.1667, 0.1667, 0.2388], ["C", 0.3333, 0.5, 0.2388], ["C", 0.5, 0.8333, 0.2388], ["C", 0.5, 0.3333, 0.2388], ["C", 0.6667, 0.6667, 0.2388], ["C", 0.8333, 0.0, 0.2388], ["C", 0.6667, 0.1667, 0.2388], ["C", 0.8333, 0.5, 0.2388], ["C", 0.0, 0.8333, 0.2388], ["C", 0.0, 0.3333, 0.2388], ["H", 0.1667, 0.6667, 0.2627], ["H", 0.3333, 0.0, 0.2627], ["H", 0.1667, 0.1667, 0.2627], ["H", 0.3333, 0.5, 0.2627], ["H", 0.5, 0.8333, 0.2627], ["H", 0.5, 0.3333, 0.2627], ["H", 0.6667, 0.6667, 0.2627], ["H", 0.8333, 0.0, 0.2627], ["H", 0.6667, 0.1667, 0.2627], ["H", 0.8333, 0.5, 0.2627], ["H", 0.0, 0.8333, 0.2627], ["H", 0.0, 0.3333, 0.2627], ["O", 0.3176, 0.0229, 0.893], ["Si", 0.3534, 0.0844, 0.7204], ["Si", 0.6607, 0.4719, 0.78], ["O", 0.2581, 0.1688, 0.8571], ["Si", 0.1499, 0.9684, 0.6651], ["O", 0.2716, 0.9968, 0.6927], ["O", 0.5131, 0.6643, 0.7841], ["O", 0.3111, 0.6608, 0.9631], ["O", 0.9334, 0.4136, 0.8614], ["O", 0.8247, 0.6026, 0.7841], ["O", 0.1695, 0.3556, 0.6472], ["Si", 0.798, 0.1962, 0.6823], ["O", 0.8693, 0.5448, 0.9133], ["O", 0.9732, 0.0732, 0.8513], ["Si", 0.1839, 0.1681, 0.7644], ["Hf", 0.0242, 0.6092, 0.8812], ["Si", 0.8138, 0.1614, 0.9277], ["O", 0.4537, 0.2569, 0.7173], ["O", 0.575, 0.8741, 0.7475], ["Si", 0.9504, 0.7353, 0.7656], ["O", 0.8418, 0.2537, 0.8025], ["O", 0.8862, 0.0904, 0.9057], ["O", 0.137, 0.5332, 0.7109], ["O", 0.3159, 0.1678, 0.9618], ["O", 0.4908, 0.7387, 0.69], ["Si", 0.5484, 0.6236, 0.6828], ["O", 0.9155, 0.5826, 0.6995], ["O", 0.5055, 0.0637, 0.9673], ["O", 0.6395, 0.61, 0.9173], ["O", 0.9542, 0.238, 0.7005], ["O", 0.5659, 0.3135, 0.91], ["O", 0.7089, 0.6858, 0.6956], ["O", 0.3415, 0.6807, 0.6455], ["Si", 0.011, 0.5584, 0.7245], ["O", 0.0331, 0.031, 0.9619], ["O", 0.0206, 0.9961, 0.6476], ["O", 0.6589, 0.1034, 0.913], ["O", 0.4227, 0.4185, 0.8861], ["O", 0.0197, 0.8675, 0.6916], ["O", 0.4914, 0.9648, 0.6483], ["Si", 0.6571, 0.6502, 0.9518], ["O", 0.5177, 0.1526, 0.8505], ["Si", 0.4456, 0.3902, 0.7319], ["Si", 0.4909, 0.8181, 0.6586], ["Si", 0.1749, 0.1775, 0.949], ["O", 0.0512, 0.8511, 0.7917], ["O", 0.7047, 0.7218, 0.8268], ["O", 0.4451, 0.0135, 0.7346], ["Si", 0.5861, 0.462, 0.8977], ["O", 0.8176, 0.1308, 0.963], ["O", 0.805, 0.6584, 0.9649], ["O", 0.1876, 0.2, 0.9129], ["Si", 0.2627, 0.7522, 0.9408], ["O", 0.6633, 0.0538, 0.6984], ["O", 0.9512, 0.7744, 0.8557], ["Si", 0.8661, 0.4465, 0.9411], ["O", 0.1647, 0.2107, 0.7017], ["O", 0.7564, 0.0907, 0.854], ["O", 0.2437, 0.0577, 0.7507], ["O", 0.7184, 0.3567, 0.9623], ["Si", 0.5429, 0.6058, 0.8149], ["O", 0.3373, 0.7755, 0.7813], ["Hf", 0.2797, 0.9201, 0.7839], ["Si", 0.3516, 0.0777, 0.86], ["O", 0.1734, 0.3166, 0.9635], ["O", 0.9067, 0.3346, 0.9246], ["O", 0.6924, 0.5471, 0.8684], ["O", 0.5523, 0.462, 0.8062], ["O", 0.1597, 0.8396, 0.6466], ["O", 0.6769, 0.3291, 0.7813], ["O", 0.4212, 0.4852, 0.7055], ["Si", 0.841, 0.4879, 0.6664], ["O", 0.6847, 0.3706, 0.6474], ["O", 0.598, 0.4883, 0.7483], ["O", 0.5057, 0.5333, 0.6515], ["O", 0.2511, 0.9552, 0.8334], ["O", 0.8621, 0.9691, 0.7067], ["O", 0.0657, 0.7002, 0.7484], ["Si", 0.7748, 0.7157, 0.8589], ["O", 0.3123, 0.3302, 0.7557], ["O", 0.1781, 0.3679, 0.8672], ["O", 0.9958, 0.5268, 0.9654], ["O", 0.8223, 0.1601, 0.6489], ["Hf", 0.4796, 0.0913, 0.9252], ["O", 0.6421, 0.8309, 0.646], ["Si", 0.5045, 0.8101, 0.78], ["O", 0.5931, 0.9208, 0.8069], ["Hf", 0.6266, 0.11, 0.8204], ["O", 0.3999, 0.8763, 0.9244], ["O", 0.1899, 0.8252, 0.9629], ["O", 0.6643, 0.8002, 0.9628], ["Hf", 0.9723, 0.2838, 0.8399], ["O", 0.1502, 0.653, 0.9149], ["Si", 0.262, 0.2882, 0.8827], ["Si", 0.8676, 0.8173, 0.7064], ["O", 0.2897, 0.1264, 0.6481], ["O", 0.9253, 0.4276, 0.7498], ["O", 0.7258, 0.1503, 0.7521], ["Si", 0.8278, 0.0123, 0.8739], ["O", 0.7899, 0.3364, 0.6894], ["O", 0.1573, 0.1325, 0.7992], ["O", 0.2067, 0.6373, 0.857], ["O", 0.1399, 0.4296, 0.8166], ["Hf", 0.0753, 0.9785, 0.8304], ["Si", 0.2466, 0.5229, 0.8441], ["Si", 0.9994, 0.1227, 0.7144], ["O", 0.7585, 0.84, 0.8773], ["Hf", 0.1874, 0.4025, 0.6881], ["O", 0.8434, 0.635, 0.6487], ["Si", 0.6027, 0.0218, 0.732], ["Si", 0.8063, 0.3011, 0.7695], ["O", 0.4622, 0.0734, 0.7937], ["O", 0.029, 0.1312, 0.7504], ["O", 0.4158, 0.5775, 0.838], ["O", 0.978, 0.4869, 0.6479], ["O", 0.5131, 0.5126, 0.9657], ["O", 0.8763, 0.7904, 0.7423]]}, "definitions": "The barrier for holes is the channel's valence edge less the insulator's, and that for electrons is the insulator's conduction edge less the channel's. By our own rule, the glass's valence edge passes over one filled level for every 20 anions, which in oxides usually puts it 0.2 to 0.7 eV under the highest, and with nitrogen can put it further. Its conduction edge passes over up to as many empty levels that are spread over fewer than ten atoms.", "run_times": ["r²SCAN and HSE06 on the channel's crystal (8 atoms): 8 s on 16 vCPUs (Intel Xeon).", "melt, quench and vibrations of the glass with PET-MAD, 6 runs (105 atoms): 878 to 936 s each on 4 vCPUs (Intel Xeon).", "r²SCAN relaxation of the glass in the DFT code, 6 runs (105 atoms): 92 to 231 s each on 16 vCPUs (AMD EPYC, Intel Xeon).", "levels of the glass in the DFT code, once with HSE06 and twice with dielectric-dependent PBE0, 6 runs (105 atoms): 227 to 608 s each on 16 vCPUs (AMD EPYC, Intel Xeon).", "melt and quench of the insulator on the channel with PET-MAD, 10 runs (285 atoms): 729 to 2,213 s each on 16 vCPUs (AMD EPYC, Intel Xeon).", "r²SCAN relaxation of the stack in the DFT code, 10 runs (381 atoms): 164 to 324 s each on 16 vCPUs (AMD EPYC, Intel Xeon)."]}